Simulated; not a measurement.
{"formula": "SrCrO4", "space_group": "P2_1/c", "property": "vacancy", "of": {"defect": "Sr vacancy", "charge": 0}, "method": {"name": "r²SCAN supercell, relaxed in a fixed cell", "program": "dft", "known_error": "In 25 pure metals the vacancy's energy was 0.3 eV from the measured one on average and up to 1.1 eV off, and five vacancies other than O's in compounds with a gap were 0.2 to 1.1 eV too low; no alloy or metallic compound was checked, and of magnetic compounds only two oxides, whose O vacancies were 0.3 and 0.9 eV too high."}, "notes": ["It is in a supercell of 72 atoms that repeats every 10.0 Å.", "In the compound the chemical potential of Sr is at most its element's, and wherever it is lower, the vacancy costs less by as much.", "Only the neutral defect was calculated, though in a crystal with a gap a charged one may cost less.", "The remaining notes are on the crystal's structure and ground state.", "In a chromate or an alkali metal's vanadate, the gap in r²SCAN can be too wide, as four were by 15 to 23% in our tests."], "caution": "Some of these results are doubtful; see the notes after them.", "values": {"formation_energy_with_its_atom_put_in_its_element_eV": 11.49, "element_as": "fcc Sr (space group Fm-3m, ferromagnetic in r²SCAN, unlike the real metal; the moments lower that metal by about 8 meV per Sr atom)", "change_of_net_moment_muB": 0.0}, "structure": {"cell": {"a": 6.734, "b": 7.392, "c": 8.595, "beta": 126.57}, "sites": [["Sr", "4e", 0.1709, 0.1578, 0.2731], ["Cr", "4e", 0.3119, 0.6652, 0.1971], ["O", "4e", 0.1199, 0.6618, 0.6197], ["O", "4e", 0.2003, 0.5046, 0.2568], ["O", "4e", 0.33, 0.6019, 0.0238], ["O", "4e", 0.4071, 0.2202, 0.1217]], "relaxed_in": "r²SCAN", "starting_structure": "a measured one from the Crystallography Open Database"}, "ground_state": {"method": "r²SCAN", "program": "dft", "energy_above_hull_meV_per_atom": 0, "magnetic_order": "none"}, "notes_on_the_results": {"notes": ["With no atom moved, it would take 12.71 eV in a run without spin, and perhaps far less with spin.", "Relaxing moves the nearest atoms: 9 O by between 0.43 Å inwards and 0.43 Å outwards. That counts only the distance from the site, and the whole move is up to 0.89 Å. The distances that shorten by 0.4 Å or more, to under 3.6 Å, are 1 O–O from 2.90 to 1.40 Å, 1 O–Sr from 3.28 to 2.83 Å, 1 Cr–O from 3.49 to 2.65 Å, 1 Cr–O from 3.89 to 2.80 Å, 1 O–O from 3.48 to 2.94 Å, 3 O–O from 3.65 to 3.21 Å and 2 more, which may include new bonds. One further O atom moves by 0.7 Å.", "The crystal's gap in r²SCAN is 3.12 eV, and the vacancy leaves 2.0 empty states in it, about 1.9 eV above the valence band, and 6.0 empty states in it, about 2.3 eV above the valence band. Its filled levels lie up to about 0.1 eV above the valence band.", "A learned potential (PET-OMat) gave DFT its first guess. It also pushed the atoms around this vacancy to look for other minima, and the lowest that it reached in that way led DFT to the form that counts. Such a search can miss a still lower one. Four further starting structures for DFT had a new bond between two of the vacancy's anions. Those gave no clearly lower form. Also relaxed: the same site from a starting structure with bonded anions, 0.32 eV higher (its largest move is O's 1.58 Å, its shortest new contact is O–O at 1.39 Å and its highest filled level lies about 0.3 eV above the valence band); the same site from a starting structure with bonded anions, 0.50 eV higher (its largest move is O's 1.98 Å, its shortest new contact is O–O at 1.42 Å and its highest filled level lies about 0.3 eV above the valence band); the same site from a starting structure with bonded anions, 0.53 eV higher (its largest move is O's 1.55 Å and its shortest new contact is O–O at 1.41 Å); the same site from its first guess, 0.73 eV higher; the same site from a starting structure with bonded anions, 0.82 eV higher."]}, "run_times": {"this_property": ["The learned potential PET-OMat, relaxations of a supercell with a vacancy (71 atoms, 1 defect position): 2.6 min on 16 vCPUs (AMD EPYC).", "r²SCAN relaxation in a fixed cell, 10 runs (8 k-points): from 33 s (71 atoms, 5 steps) to 2.4 min (71 atoms, spin-polarised, 12 steps) on 16 vCPUs (AMD EPYC), summing to 13 min.", "r²SCAN single point, 20 runs (71 atoms): from 22 s (8 k-points) to 75 s (8 k-points, spin-polarised) on 16 vCPUs (AMD EPYC), summing to 14 min.", "r²SCAN single point, 2 runs (24 atoms): 12 s (24 k-points) and 24 s (54 k-points) on 4 vCPUs (AMD EPYC).", "Together these used 7.8 vCPU-hours.", "Its runs, timed or not, include those on the perfect crystal, but not any shared ones behind its element's energy."]}}